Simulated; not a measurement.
{"formula": "Sn3Se2S", "space_group": "Immm", "property": "Bader charges", "method": {"name": "r²SCAN+rVV10, with Bader's analysis of the density", "program": "our DFT code", "known_error": "In our tests on over 100 crystals, our DFT code's and VASP's mean charges of an element differed by 0.01 e in the median, and by about 0.3 e at most, in perchlorates, where our DFT code's match a calculation with all the electrons."}, "notes": ["A Bader charge is not an oxidation state: in a salt it's usually smaller, and in an alloy it also counts how the atoms share the space.", "Our own script averages the atoms' charges, and gives any maximum of the density on a bond between two like atoms of a non-metal or metalloid to those atoms.", "Electrons between the atoms, as in an electride, count as an atom's unless the density has a maximum there.", "The values leave out spin–orbit coupling.", "The remaining notes are on the crystal's structure and ground state.", "The ground state's two gaps alone don't show whether spin–orbit coupling has inverted the bands."], "caution": "The crystal's structure or ground state is in some doubt; see the notes after the results.", "structure": {"cell": {"a": 4.182, "b": 5.924, "c": 12.55}, "sites": [["Sn", "2a", 0, 0, 0], ["Sn", "4i", 0, 0, 0.3397], ["Se", "4j", 0.5, 0, 0.1688], ["S", "2d", 0.5, 0, 0.5]], "relaxed_in": "r²SCAN+rVV10", "starting_structure": "a calculated one from the Alexandria database"}, "values": {"mean_charges_e": {"Sn": 0.96, "Se": -0.92, "S": -1.04}, "mean_basin_volumes_Å3": {"Sn": 23.1, "Se": 29.7, "S": 27.0}}, "ground_state": {"method": "r²SCAN+rVV10", "program": "our DFT code", "energy_above_hull_meV_per_atom": 63, "magnetic_order": "none"}, "notes_on_the_results": {"notes": ["The remaining notes are on the crystal's structure and ground state.", "The ground state's bands, in r²SCAN+rVV10, touch or overlap only slightly, and that functional can close a real gap."]}, "run_times": {"this_property": ["Our DFT code, r²SCAN+rVV10 single point with Bader charges (6 atoms, 243 k-points): 14 s on 4 vCPUs (AMD EPYC)."]}}